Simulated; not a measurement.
{"formula": "SrLaAgTeSe2", "space_group": "Cmcm", "property": "electric field gradients and quadrupole couplings", "method": {"name": "r²SCAN+rVV10", "program": "dft", "known_error": "In our tests on 74 crystals, 83 quadrupole couplings of various elements lay typically 10% from the measured ones, and within 25% four times in five, though small ones can be far off."}, "notes": ["The gradients are for atoms at rest. Vzz is the tensor's principal value of largest size. A coupling is the size of eQVzz/h, for the isotope's tabulated quadrupole moment Q (Stone, IAEA, INDC(NDS)-0833, 2021).", "Spin–orbit coupling is left out, which can move the gradients at and beside Te. In our tests it moved some heavy elements' by next to nothing, and Bi's in Bi₂Se₃ by over half.", "The remaining notes are on the crystal's structure and ground state.", "r²SCAN+rVV10 puts Cu's and Ag's filled d levels too high, so such a compound's gap is typically 0.6 to 1.1 eV too narrow, and can close.", "With spin–orbit coupling a gap in r²SCAN+rVV10 is usually too narrow, so it needn't be nearer the real one than the gap without."], "values": {"sites": {"Ag": {"Vzz_1e21_V_per_m2": 3.03, "asymmetry": 0.11}, "Sr": {"Vzz_1e21_V_per_m2": -3.31, "asymmetry": 0.09, "isotope": "87Sr", "quadrupole_coupling_size_MHz": 24.4, "highest_NQR_line_MHz": 4.06}, "La": {"Vzz_1e21_V_per_m2": 4.93, "asymmetry": 0.53, "Vzz_axis": "at 81° to its shortest bond (to Se)", "isotope": "139La", "quadrupole_coupling_size_MHz": 24.6, "highest_NQR_line_MHz": 5.11}, "Te": {"Vzz_1e21_V_per_m2": -14.0, "asymmetry": 0.07}, "Se": {"Vzz_1e21_V_per_m2": 12.1, "asymmetry": 0.14}}}, "structure": {"cell": {"a": 4.311, "b": 14.296, "c": 11.625}, "sites": [["Ag", "4c", 0, 0.4795, 0.25], ["Sr", "4c", 0, 0.7777, 0.25], ["La", "4a", 0, 0, 0], ["Te", "4c", 0, 0.1026, 0.25], ["Se", "8f", 0, 0.3639, 0.0729]], "relaxed_in": "r²SCAN+rVV10", "starting_structure": "a calculated one from the Open Quantum Materials Database"}, "ground_state": {"method": "r²SCAN+rVV10", "program": "dft", "energy_above_hull_meV_per_atom": 76, "magnetic_order": "none"}, "run_times": {"this_property": ["r²SCAN+rVV10 single point with electric field gradients (12 atoms, 108 k-points): 31 s on 4 vCPUs (AMD EPYC)."]}}